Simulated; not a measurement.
{"formula": "CaZrAu2Ga2", "space_group": "P-6m2", "property": "relaxed structure and formation energy", "method": {"name": "r²SCAN", "program": "our DFT code", "known_error": "On alloys and other crystals with few anions or none in our tests, it missed measured formation enthalpies by 0.05 eV per atom and volumes by 1.5% on average. Its competing phases and elements may have used any of our builds. Put on one zero, their energies agreed within 0.13 meV per atom in nine of ten, but about one magnetic run in fifty ended in another state."}, "notes": ["A learned potential took the relaxation's first steps, and DFT finished it. No distortion of lower symmetry was looked for, except any that an order of spins or orbitals brings, so the crystal may be unstable against one.", "The values with spin–orbit coupling rest on a further run, with no atom moved. All the others leave it out. In our tests on six compounds, our DFT code and VASP differed by 0.01 eV per atom on average in the coupling's effect on the formation energy.", "The hull is built from a list of measured and predicted phases of these elements, in the same method. Most of those were relaxed by a learned potential and then loosely by DFT, which in a few left the potential's cell as it was.", "In our tests the cohesive energies of 22 transition metals missed by 0.4 eV per atom on average, and a compound carries its elements' errors in proportion.", "The states at the Fermi level are averaged over about 0.1 eV.", "Our list of phases has no other structure of this formula, so none was compared."], "values": {"formation_energy_eV_per_atom": -0.749, "energy_above_hull_meV_per_atom": 0, "cohesive_energy_eV_per_atom": 4.13, "band_gap_eV": 0.0, "states_at_fermi_level_per_eV_per_atom": 0.23, "unenhanced_sommerfeld_coefficient_mJ_per_K2_per_mol_of_atoms": 0.54, "density_g_per_cm3": 9.08, "volume_Å3_per_atom": 20.25, "magnetic_order": "none", "formation_energy_with_spin_orbit_eV_per_atom": -0.774, "band_gap_with_spin_orbit_eV": 0.0, "states_at_fermi_level_with_spin_orbit_per_eV_per_atom": 0.23, "dimensions_of_bonding": 3, "is_polar": false, "nearest_neighbours_Å": {"Au–Ga": 2.57, "Zr–Ga": 2.92, "Ca–Au": 3.24}, "neighbours": {"Ca": "6 Au at 3.24 Å, 6 Ga at 3.35 Å and 2 Zr at 3.55 Å", "Zr": "6 Ga at 2.92 Å, 6 Au at 3.01 Å and 2 Ca at 3.55 Å", "Au": "3 Ga at 2.57 Å, 3 Zr at 3.01 Å, 1 Au at 3.14 Å and 3 Ca at 3.24 Å", "Ga": "3 Au at 2.57 Å, 1 Ga at 2.80 Å, 3 Zr at 2.92 Å and 3 Ca at 3.35 Å"}, "lowest_mixture_of_other_formulas": [{"formula": "ZrAuGa", "space_group": "P-6m2", "share_of_atoms": 0.5, "formation_energy_eV_per_atom": -0.68, "structure_is_from": "the Materials Project"}, {"formula": "CaAuGa", "space_group": "Imm2", "share_of_atoms": 0.5, "formation_energy_eV_per_atom": -0.776, "structure_is_by_analogy": true}], "energy_above_that_mixture_meV_per_atom": -21}, "structure": {"cell": {"a": 4.448, "c": 7.091}, "sites": [["Ca", "1a", 0, 0, 0], ["Zr", "1b", 0, 0, 0.5], ["Au", "2h", "1/3", "2/3", 0.2788], ["Ga", "2i", "2/3", "1/3", 0.3026]], "relaxed_in": "r²SCAN", "before_relaxation": {"source": "a calculated one, made by putting other elements into a structure from the Materials Project or the Crystallography Open Database and relaxing it with the learned potential PET-OMat", "space_group": "P-6m2", "cell": {"a": 4.49, "c": 7.11}, "sites": [["Ca", "1a", 0, 0, 0], ["Zr", "1b", 0, 0, 0.5], ["Au", "2h", "1/3", "2/3", 0.2766], ["Ga", "2i", "2/3", "1/3", 0.3027]]}}, "notes_on_the_results": {"notes": ["The formation energy is relative to fcc Ca, ω-Zr (lower in r²SCAN than its usual form), fcc Au and α-Ga.", "The CaAuGa in the mixture lies 7 meV per atom below a measured form, which is in space group Pnma (COD 1510615).", "No lower state came from starting with parallel or opposed spins.", "Its electrons could fill whole bands, but these overlap the next by at least 1.65 eV."]}, "run_times": {"relaxation_and_ground_state": ["Our DFT code, r²SCAN single point, 10 runs: from 5 s (6 atoms, 384 k-points, light settings) to 46 s (12 atoms, 160 k-points, spin-polarised, light settings) on 4 vCPUs (AMD EPYC), summing to 2.5 min.", "Our DFT code, r²SCAN single point (12 atoms, 256 k-points, spin-polarised, light settings): 22 s on 16 vCPUs (AMD EPYC).", "Our DFT code, r²SCAN relaxation (6 atoms, 486 k-points, 6 steps): 23 s on 4 vCPUs (AMD EPYC).", "Our DFT code, r²SCAN single point with band energies (6 atoms, 486 k-points, bands at 174 k-points): 28 s on 4 vCPUs (AMD EPYC).", "Our DFT code, r²SCAN single point with density of states (6 atoms, 196 k-points, 1,568-point k-mesh for the density of states): 22 s on 4 vCPUs (AMD EPYC).", "Our DFT code, r²SCAN+SOC single point with density of states (6 atoms, 196 k-points, 1,568-point k-mesh for the density of states): 20 s on 16 vCPUs (AMD EPYC).", "Together these used 26 vCPU-minutes."]}}